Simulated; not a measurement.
{"formula": "La2SiAt2", "space_group": "P-3m1", "property": "spin–orbit splittings at the band edges", "method": {"name": "r²SCAN with spin–orbit coupling", "program": "dft", "known_error": "In our tests on 11 semiconductors with no atom heavier than tellurium, r²SCAN's split-off energies were typically 5% under the measured ones (in Carrier and Wei, arXiv:cond-mat/0403409), while its gaps are usually too narrow, and its spin splittings have had only one test against measurement (Sakano et al., arXiv:1205.3005)."}, "notes": ["The bands, and so the gap, were made self-consistent with spin–orbit coupling, with no atom moved.", "The crystal has an inversion, which with time reversal keeps every level twofold, so no band's spins are split.", "The remaining notes are on the crystal's structure and ground state.", "Nearly all the compounds of At from which the hull is built are copies of like elements' compounds, so a missing competing phase is likelier than usual.", "Spin–orbit coupling, left out unless a result names it, is strong in At. In our r²SCAN tests it raised four astatides' formation energies by 0.2 eV per At atom, lowered KAtF₄'s by as much, and narrowed the astatides' gaps by up to 0.9 eV.", "The ground state's two gaps alone don't show whether spin–orbit coupling has inverted the bands.", "With spin–orbit coupling a gap in r²SCAN+rVV10 is usually too narrow, unless the bands are inverted, so it needn't be nearer the real one than the gap without."], "caution": "Some of these results are doubtful; see the notes after them.", "structure": {"cell": {"a": 4.482, "c": 11.177}, "sites": [["La", "2d", "1/3", "2/3", 0.1494], ["Si", "1a", 0, 0, 0], ["At", "2d", "1/3", "2/3", 0.6548]], "relaxed_in": "r²SCAN+rVV10", "starting_structure": "a guess, made by putting other elements into another crystal's structure, with its cell estimated from like compounds, by learned potentials and a fit to DFT's volumes"}, "values": {"r²SCAN_gap_without_the_coupling_eV": 0.47, "r²SCAN_gap_with_the_coupling_eV": 0.24, "valence_top_at": "Γ", "conduction_bottom_at": "M", "valence_spin_splitting_meV": 0, "valence_spin_splitting_coefficient_α_eV_Å": 0, "conduction_spin_splitting_meV": 0, "conduction_spin_splitting_coefficient_α_eV_Å": 0}, "ground_state": {"method": "r²SCAN+rVV10", "program": "dft", "energy_above_hull_meV_per_atom": 7, "magnetic_order": "none"}, "notes_on_the_results": {"notes": ["In so narrow a gap the coupling may have inverted the bands, which this calculation doesn't check.", "Without the coupling, neither edge is a threefold level that lies clear of the other bands, so no split-off energy is given.", "The remaining notes are on the crystal's structure and ground state.", "In r²SCAN+rVV10, a gap as narrow as this crystal's is often half the real one, or less."]}, "run_times": {"this_property": ["r²SCAN single point, 2 runs (5 atoms): 3 s (50 k-points) and 6 s (243 k-points) on 4 vCPUs (AMD EPYC).", "r²SCAN single point with band energies, 2 runs (5 atoms, 144 k-points): 6 s (bands at 13 k-points) and 9 s (bands at 70 k-points) on 4 vCPUs (AMD EPYC).", "r²SCAN+SOC single point with band energies (5 atoms, 72 k-points, with a search for the band edges over many further k-points): 49 s on 16 vCPUs (AMD EPYC).", "Together these used 15 vCPU-minutes."]}}